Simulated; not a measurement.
{"formula": "Li2TlLaO4", "space_group": "I-42m", "property": "Bader charges", "method": {"name": "r²SCAN, with Bader's analysis of the density", "program": "our DFT code", "known_error": "In our tests on over 100 crystals, our DFT code's and VASP's mean charges of an element differed by 0.01 e in the median, and by about 0.3 e at most, in perchlorates, where our DFT code's match a calculation with all the electrons."}, "notes": ["A Bader charge is not an oxidation state: in a salt it's usually smaller, and in an alloy it also counts how the atoms share the space.", "Our own script averages the atoms' charges, and gives any maximum of the density on a bond between two like atoms of a non-metal or metalloid to those atoms.", "The values leave out spin–orbit coupling.", "The remaining notes are on the crystal's structure and ground state.", "The gap in r²SCAN is typically 20 to 30% too narrow, by our tests."], "values": {"mean_charges_e": {"Li": 0.89, "Tl": 1.43, "La": 2.1, "O": -1.33}, "mean_basin_volumes_Å3": {"Li": 3.2, "Tl": 17.2, "La": 18.9, "O": 15.3}}, "structure": {"cell": {"a": 5.464, "c": 6.944}, "sites": [["Li", "4d", 0, 0.5, 0.25], ["Tl", "2a", 0, 0, 0], ["La", "2b", 0, 0, 0.5], ["O", "8i", 0.2334, 0.2334, 0.1715]], "relaxed_in": "r²SCAN", "starting_structure": "a calculated one from the Alexandria database"}, "ground_state": {"method": "r²SCAN", "program": "our DFT code", "energy_above_hull_meV_per_atom": 40, "magnetic_order": "none"}, "run_times": {"this_property": ["Our DFT code, r²SCAN single point with Bader charges (8 atoms, 7×7×7 k-mesh): 13 s on 4 vCPUs (Intel Xeon)."]}}